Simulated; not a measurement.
{"formula": "C2H8Br2N2Zn", "space_group": "Ima2", "property": "Bader charges", "method": {"name": "r²SCAN+rVV10, with Bader's analysis of the density", "program": "our DFT code", "known_error": "In our tests on over 100 crystals, our DFT code's and VASP's mean charges of an element differed by 0.01 e in the median, and by about 0.3 e at most, in perchlorates, where our DFT code's match a calculation with all the electrons."}, "notes": ["Sites are numbered by element in the order of the structure's list, and are given only where an element's atoms differ by 0.05 e or more.", "A Bader charge is not an oxidation state: in a salt it's usually smaller, and in an alloy it also counts how the atoms share the space.", "Our own script averages the atoms' charges, and gives any maximum of the density on a bond between two like atoms of a non-metal or metalloid to those atoms.", "The remaining notes are on the crystal's structure and ground state.", "The gap in r²SCAN+rVV10 is typically 20 to 30% too narrow, by our tests."], "values": {"mean_charges_e": {"N": -1.16, "H": 0.23, "Zn": 1.1, "C": 0.33, "Br": -0.64}, "charges_of_unlike_sites_e": {"H1": 0.04, "H2": 0.42, "H3": 0.04, "H4": 0.42, "H5": 0.41, "H6": 0.04, "H7": 0.43, "H8": 0.05}, "mean_basin_volumes_Å3": {"N": 12.8, "H": 4.9, "Zn": 12.6, "C": 7.4, "Br": 37.4}}, "structure": {"cell": {"a": 19.025, "b": 7.13, "c": 9.848}, "sites": [["N", "8c", 0.0787, 0.1131, 0], ["N", "8c", 0.1678, 0.5864, 0.0394], ["H", "8c", 0.0438, 0.1081, 0.4896], ["H", "8c", 0.0663, 0.0953, 0.1001], ["H", "8c", 0.1077, 0.169, 0.3681], ["H", "8c", 0.1244, 0.0406, 0.9834], ["H", "8c", 0.1244, 0.6662, 0.0583], ["H", "8c", 0.1347, 0.1232, 0.6731], ["H", "8c", 0.1803, 0.6023, 0.939], ["H", "8c", 0.1974, 0.1965, 0.5535], ["Zn", "4a", 0, 0, 0.8855], ["Zn", "4b", 0.25, 0.68, 0.1544], ["C", "8c", 0.0926, 0.1854, 0.4745], ["C", "8c", 0.1502, 0.1117, 0.5665], ["Br", "4b", 0.25, -0.0048, 0.8642], ["Br", "4b", 0.25, 0.5027, 0.7292], ["Br", "8c", 0.046, 0.753, 0.2526]], "relaxed_in": "r²SCAN+rVV10", "starting_structure": "a measured one from the Crystallography Open Database"}, "ground_state": {"method": "r²SCAN+rVV10", "program": "our DFT code", "energy_above_hull_meV_per_atom": 73, "magnetic_order": "none"}, "run_times": {"this_property": ["Our DFT code, r²SCAN+rVV10 single point with Bader charges (60 atoms, 72 k-points): 49 s on 16 vCPUs (AMD EPYC)."]}}